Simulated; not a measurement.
{"formula": "C8H14N2O9Sr", "space_group": "C2/c", "property": "surface energy and band edges", "of": {"face": "(1 1 0)", "termination": "half a plane of O, with HN at 0.21 Å beneath it as cut"}, "method": {"name": "r²SCAN+rVV10 on a slab, with HSE06 for the band edges that are marked so", "program": "dft", "known_error": "In our tests on ten faces, ionisation energies were on average 0.4 eV off in HSE06 and 0.8 in r²SCAN, and up to 1.1 and 1.7 too low (MgO), and seven faces' affinities 0.3 and 0.4 eV off on average, and up to 0.9 and 1.2; the surface energy is untested."}, "notes": ["The band edges are the crystal's own, and leave out the face's states in the gap.", "The cut leaves half of one plane on each side, and a face that ends in a whole plane can have very different values.", "The slab is bare and stoichiometric. A learned potential (PET-OMat) chose its cut and starting positions, from which r²SCAN+rVV10 relaxed it, with its middle held. A reconstruction may have been missed.", "The remaining notes are on the crystal's structure and ground state.", "The gap in r²SCAN+rVV10 is typically 20 to 30% too narrow, by our tests."], "caution": "Some of these results are doubtful; see the notes after them.", "structure": {"cell": {"a": 23.526, "b": 6.633, "c": 7.964, "beta": 100.95}, "sites": [["Sr", "4e", 0, 0.125, 0.25], ["C", "8f", 0.0912, 0.1765, 0.9411], ["C", "8f", 0.1375, 0.2603, 0.0839], ["C", "8f", 0.2142, 0.4284, 0.9738], ["C", "8f", 0.2267, 0.0767, 0.0717], ["O", "4e", 0, 0.5046, 0.25], ["O", "8f", 0.0406, 0.1687, 0.975], ["O", "8f", 0.0804, 0.2732, 0.4815], ["O", "8f", 0.1037, 0.1191, 0.8033], ["O", "8f", 0.1864, 0.4127, 0.446], ["N", "8f", 0.195, 0.2649, 0.0438], ["H", "8f", 0.011, 0.4066, 0.8474], ["H", "8f", 0.0873, 0.2227, 0.5986], ["H", "8f", 0.1175, 0.329, 0.4655], ["H", "8f", 0.1244, 0.4109, 0.1158], ["H", "8f", 0.1385, 0.1655, 0.1966], ["H", "8f", 0.2014, 0.0453, 0.5005], ["H", "8f", 0.2323, 0.0363, 0.2073]], "relaxed_in": "r²SCAN+rVV10", "starting_structure": "a measured one from the Crystallography Open Database", "slab": {"atoms": 204, "thickness_A": 19.1, "surface_cell": {"a": 7.96, "b": 12.22, "gamma": 100.5}}}, "values": {"surface_energy_J_per_m2": 0.56, "ionisation_energy_eV": 6.73, "electron_affinity_eV": 1.82, "ionisation_energy_hse06_eV": 7.41, "electron_affinity_hse06_eV": 1.37, "gap_at_face_eV": 3.74, "filled_surface_states_above_valence_top_eV": 0.14, "empty_surface_states_below_conduction_bottom_eV": 1.03, "tensile_surface_stress_averaged_over_directions_N_per_m": 0.2, "outer_atoms_move_out_from_slab_middle_A": {"O": 0.39}}, "ground_state": {"method": "r²SCAN+rVV10", "program": "dft", "energy_above_hull_meV_per_atom": 127, "magnetic_order": "none"}, "notes_on_the_results": {"notes": ["Relaxing forms new C–H bonds of 1.11 Å in place of severed ones.", "It moves H atoms by up to 2.1 Å, so the values are of a face that has rearranged, and may no longer end as it was cut.", "The cut breaks 2.1 C–H (1.09 Å), 2.1 C–N (1.34 Å) and 2.1 Sr–O (2.52 Å) bonds per nm², besides 2.1 H···O (1.75 Å) hydrogen bonds, for the two new faces together.", "Another cut of this face, which the learned potential puts about as low or lower, wasn't calculated to the end or failed a check.", "The remaining notes are on the crystal's structure and ground state.", "Its volume ends 5% smaller than in the measured structure from which it began."]}, "run_times": {"this_property": ["The learned potential PET-OMat, first guess at the structure, which DFT may not use (68 atoms): 21 s on 4 vCPUs (AMD EPYC).", "The learned potential PET-OMat, screening and relaxations of candidate slabs, 7 runs: from 9 s (at most 128 atoms) to 21 min (at most 200 atoms, 4 faces) on 16 vCPUs, summing to 52 min.", "r²SCAN+rVV10 single point, 25 runs: from 7 s (68 atoms, 24 k-points) to 13 min (204 atoms, 45 k-points, cell with vacuum) on 16 vCPUs, summing to 54 min.", "r²SCAN+rVV10 relaxation in a fixed cell, 6 runs (cell with vacuum): from 63 s (136 atoms, 9 k-points, 12 steps) to 3.8 min (136 atoms, 6 k-points, 19 steps) on 16 vCPUs, summing to 13 min.", "r²SCAN+rVV10 single point with band energies, 5 runs: from 4 s (68 atoms, 9 k-points, bands at 1 k-point) to 1.8 min (204 atoms, 8 k-points, bands at 17 k-points, cell with vacuum) on 16 vCPUs, summing to 5.0 min.", "HSE06 single point with band energies (68 atoms, 9 k-points, bands at 2 k-points): 22 s on 16 vCPUs (AMD EPYC).", "HSE06 single point, 3 runs (cell with vacuum): from 23 s (68 atoms, 4 k-points) to 69 s (136 atoms, 2 k-points) on 16 vCPUs (AMD EPYC), summing to 2.1 min.", "Together these used 34 vCPU-hours.", "These runs were for 7 cuts of its faces together."]}}